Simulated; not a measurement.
{"formula": "RbLi2BiI6", "space_group": "R-3", "property": "electric field gradients and quadrupole couplings", "method": {"name": "r²SCAN+rVV10", "program": "dft", "known_error": "In our tests on 74 crystals, 83 quadrupole couplings of various elements lay typically 10% from the measured ones, and within 25% four times in five, though small ones can be far off."}, "notes": ["The gradients are for atoms at rest. Vzz is the tensor's principal value of largest size. A coupling is the size of eQVzz/h, for the isotope's tabulated quadrupole moment Q (Stone, IAEA, INDC(NDS)-0833, 2021, and for Bi arXiv:2503.19488). The gradients are calculated with harder PAW data than usual, which can change the gradients at elements other than Bi by about a tenth.", "Spin–orbit coupling is left out, which can move the gradients at and beside Bi and I. In our tests it moved some heavy elements' by next to nothing, and Bi's in Bi₂Se₃ by over half.", "The remaining notes are on the crystal's structure and ground state.", "Without spin–orbit coupling, the gap in r²SCAN+rVV10 of a compound of Pb, Bi or Po can be far wider than the real one, as it is in PbTe and Bi₂Te₃.", "With spin–orbit coupling a gap in r²SCAN+rVV10 is usually too narrow, so it needn't be nearer the real one than the gap without."], "values": {"sites": {"Rb": {"Vzz_1e21_V_per_m2": -2.56, "asymmetry": 0.0, "isotope": "87Rb", "quadrupole_coupling_size_MHz": 8.25, "highest_NQR_line_MHz": 4.12}, "Li": {"Vzz_1e21_V_per_m2": 0.0}, "Bi": {"Vzz_1e21_V_per_m2": -0.96, "asymmetry": 0.0, "Vzz_axis": "along c", "isotope": "209Bi", "quadrupole_coupling_size_MHz": 9.75, "highest_NQR_line_MHz": 1.63}, "I": {"Vzz_1e21_V_per_m2": 31.2, "asymmetry": 0.09, "isotope": "127I", "quadrupole_coupling_size_MHz": 520, "highest_NQR_line_MHz": 156}}}, "structure": {"cell": {"a": 7.497, "c": 25.931}, "sites": [["Rb", "3a", 0, 0, 0], ["Li", "6c", 0, 0, 0.1671], ["Bi", "3b", 0, 0, 0.5], ["I", "18f", 0.0077, 0.3439, 0.4336]], "relaxed_in": "r²SCAN+rVV10", "starting_structure": "a calculated one from the Alexandria database"}, "ground_state": {"method": "r²SCAN+rVV10", "program": "dft", "energy_above_hull_meV_per_atom": 29, "magnetic_order": "none"}, "notes_on_the_results": {"notes": ["By Löwdin's projections, Bi's p orbital along the axis of Vzz holds 0.76 electrons, and the two across it 0.76 each on average. These counts move charge from anions to cations, so they compare only between sites with like neighbours, and to about 0.03 electron. In our tests an imbalance of under 0.2 electron followed the gradient poorly.", "At Li, Vzz is under 0.005 in size, and is counted as zero."]}, "run_times": {"this_property": ["r²SCAN+rVV10 single point with electric field gradients (10 atoms, 100 k-points, 800 eV cutoff): 1.9 min on 4 vCPUs (Intel Xeon).", "r²SCAN+rVV10 single point (10 atoms, 100 k-points): 44 s on 4 vCPUs (Intel Xeon).", "Together these used 10 vCPU-minutes."]}}